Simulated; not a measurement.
{"formula": "Y6NiRh5", "space_group": "Cmmm", "property": "relaxed structure and formation energy", "method": {"name": "r²SCAN", "program": "dft", "known_error": "On alloys and other crystals with few anions or none in our tests, it missed measured formation enthalpies by 0.05 eV per atom and volumes by 1.5% on average. Its competing phases and elements may have used any of our builds. Put on one zero, their energies agreed within 0.13 meV per atom in nine of ten, but about one magnetic run in fifty ended in another state."}, "notes": ["A learned potential took the relaxation's first steps, and DFT finished it. No distortion of lower symmetry was looked for, except any that an order of spins or orbitals brings, so the crystal may be unstable against one.", "The hull is built from a list of measured and predicted phases of these elements, in the same method. Most of those were relaxed by a learned potential and then loosely by DFT, which in a few left the potential's cell as it was.", "In our tests the cohesive energies of 22 transition metals missed by 0.4 eV per atom on average, and a compound carries its elements' errors in proportion.", "The states at the Fermi level are averaged over about 0.1 eV.", "A label such as Y1 counts that element's sites, in the structure's order.", "The formation energy is relative to hcp Y (ferromagnetic in r²SCAN, unlike the real metal; the moments lower that metal by about 40 meV per Y atom), ferromagnetic fcc Ni and fcc Rh.", "Our list of phases has no other structure of this formula, so none was compared."], "values": {"formation_energy_eV_per_atom": -0.778, "energy_above_hull_meV_per_atom": 13, "cohesive_energy_eV_per_atom": 5.49, "band_gap_eV": 0.0, "states_at_fermi_level_per_eV_per_atom": 0.5, "unenhanced_sommerfeld_coefficient_mJ_per_K2_per_mol_of_atoms": 1.18, "density_g_per_cm3": 7.73, "volume_Å3_per_atom": 19.82, "magnetic_order": "none", "dimensions_of_bonding": 3, "is_polar": false, "nearest_neighbours_Å": {"Y–Ni": 2.94, "Y–Rh": 2.95}, "neighbours": {"Y1": "6 Rh (2 at 2.95 and 4 at 2.96 Å), 2 Ni at 2.95 Å and 6 Y (1 at 3.39, 4 at 3.41 and 1 at 3.42 Å)", "Y2": "1 Ni at 2.94 Å, 7 Rh (3 at 2.95 and 4 at 2.96 Å) and 6 Y (1 at 3.39, 2 at 3.41 and 3 at 3.42 Å)", "Ni": "8 Y (4 at 2.94 and 4 at 2.95 Å) and 6 Rh at 3.41 Å", "Rh1": "8 Y (4 at 2.95 and 4 at 2.96 Å), 2 Ni at 3.41 Å and 4 Rh at 3.42 Å", "Rh2": "8 Y (6 at 2.95 and 2 at 2.96 Å), 4 Rh (2 at 3.41 and 2 at 3.42 Å) and 2 Ni at 3.41 Å", "Rh3": "8 Y at 2.96 Å and 6 Rh (2 at 3.40, 2 at 3.41 and 2 at 3.42 Å)"}, "lowest_mixture_of_other_formulas": [{"formula": "YRh", "space_group": "Pm-3m", "share_of_atoms": 0.833, "formation_energy_eV_per_atom": -0.874, "structure_is_from": "the Materials Project"}, {"formula": "YNi", "space_group": "Pnma", "share_of_atoms": 0.167, "formation_energy_eV_per_atom": -0.374, "structure_is_from": "the Materials Project"}], "energy_above_that_mixture_meV_per_atom": 13}, "structure": {"cell": {"a": 4.823, "b": 14.481, "c": 6.811}, "sites": [["Y", "4k", 0, 0, 0.2487], ["Y", "8n", 0, 0.3339, 0.2491], ["Ni", "2b", 0.5, 0, 0], ["Rh", "2c", 0.5, 0, 0.5], ["Rh", "4i", 0, 0.1665, 0], ["Rh", "4j", 0, 0.1671, 0.5]], "relaxed_in": "r²SCAN", "before_relaxation": {"source": "a calculated one from the Alexandria database", "space_group": "Cmmm", "cell": {"a": 4.836, "b": 14.523, "c": 6.931}, "sites": [["Y", "4k", 0, 0, 0.2489], ["Y", "8n", 0, 0.3337, 0.2492], ["Ni", "2b", 0.5, 0, 0], ["Rh", "2c", 0.5, 0, 0.5], ["Rh", "4i", 0, 0.1662, 0], ["Rh", "4j", 0, 0.1671, 0.5]]}}, "notes_on_the_results": {"notes": ["The relaxed crystal is itself among the listed phases, one from Alexandria.", "No lower state came from starting with parallel or opposed spins. The first, coarse run had moments, which died in the relaxation."]}, "run_times": {"relaxation_and_ground_state": ["The learned potential PET-OMat, first guess at the structure, which DFT may not use (12 atoms): 12 s on 4 vCPUs (AMD EPYC).", "r²SCAN single point, 7 runs (12 atoms): from 13 s (144 k-points, light settings) to 35 s (144 k-points, spin-polarised, light settings) on 4 vCPUs (AMD EPYC), summing to 2.8 min.", "r²SCAN single point, 5 runs: from 11 s (12 atoms, 420 k-points) to 50 s (24 atoms, 72 k-points, spin-polarised, light settings) on 16 vCPUs (AMD EPYC), summing to 2.4 min.", "r²SCAN relaxation, 3 runs (12 atoms, 4 steps): from 18 s (420 k-points) to 21 s (160 k-points, spin-polarised) on 16 vCPUs (AMD EPYC), summing to 58 s.", "r²SCAN single point with band energies (12 atoms, 192 k-points, bands at 190 k-points): 12 s on 16 vCPUs (AMD EPYC).", "Together these used 68 vCPU-minutes."]}}